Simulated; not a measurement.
{"formula": "KBe2GaCl6", "space_group": "C2/c", "property": "electric field gradients and quadrupole couplings", "method": {"name": "r²SCAN+rVV10", "program": "dft", "known_error": "In our tests on 74 crystals, 83 quadrupole couplings of various elements lay typically 10% from the measured ones, and within 25% four times in five, though small ones can be far off."}, "notes": ["The gradients are for atoms at rest. Vzz is the tensor's principal value of largest size. A coupling is the size of eQVzz/h, for the isotope's tabulated quadrupole moment Q (Stone, IAEA, INDC(NDS)-0833, 2021). A site's number counts its element's sites in the structure's order.", "The remaining notes are on the crystal's structure and ground state.", "The gap of a halide in r²SCAN+rVV10 is typically 25 to 35% too narrow, by our tests."], "caution": "The crystal's structure or ground state is in some doubt; see the notes after the results.", "structure": {"cell": {"a": 13.346, "b": 11.929, "c": 5.779, "beta": 91.76}, "sites": [["K", "4e", 0, 0.1377, 0.25], ["Be", "8f", 0.2482, 0.1617, 0.8538], ["Ga", "4e", 0, 0.6087, 0.25], ["Cl", "8f", 0.1196, 0.3993, 0.2453], ["Cl", "8f", 0.1216, 0.0994, 0.7351], ["Cl", "8f", 0.2496, 0.3331, 0.7879]], "relaxed_in": "r²SCAN+rVV10", "starting_structure": "a calculated one from the Alexandria database"}, "values": {"sites": {"K": {"Vzz_1e21_V_per_m2": -0.9, "asymmetry": 0.33, "isotope": "39K", "quadrupole_coupling_size_MHz": 1.32, "highest_NQR_line_MHz": 0.67}, "Be": {"Vzz_1e21_V_per_m2": -0.29, "asymmetry": 0.45, "isotope": "9Be", "quadrupole_coupling_size_MHz": 0.369, "highest_NQR_line_MHz": 0.191}, "Ga": {"Vzz_1e21_V_per_m2": 0.87, "asymmetry": 0.24, "isotope": "69Ga", "quadrupole_coupling_size_MHz": 3.6, "highest_NQR_line_MHz": 1.82}, "Cl1": {"Vzz_1e21_V_per_m2": 8.88, "asymmetry": 0.2, "Vzz_axis": "towards a neighbouring Be", "isotope": "35Cl", "quadrupole_coupling_size_MHz": 17.5, "highest_NQR_line_MHz": 8.83}, "Cl2": {"Vzz_1e21_V_per_m2": 9.16, "asymmetry": 0.04, "Vzz_axis": "towards a neighbouring Be", "isotope": "35Cl", "quadrupole_coupling_size_MHz": 18.1, "highest_NQR_line_MHz": 9.05}, "Cl3": {"Vzz_1e21_V_per_m2": -7.64, "asymmetry": 0.12, "Vzz_axis": "along a", "isotope": "35Cl", "quadrupole_coupling_size_MHz": 15.1, "highest_NQR_line_MHz": 7.56}}}, "ground_state": {"method": "r²SCAN+rVV10", "program": "dft", "energy_above_hull_meV_per_atom": 74, "magnetic_order": "none"}, "notes_on_the_results": {"notes": ["By Löwdin's projections, Cl1's p orbital along the axis of Vzz holds 1.67 electrons, and the two across it 1.86 each on average; Cl2's p orbital along the axis of Vzz holds 1.72 electrons, and the two across it 1.90 each on average; Cl3's p orbital along the axis of Vzz holds 1.88 electrons, and the two across it 1.72 each on average. These counts move charge from anions to cations, so they compare only between sites with like neighbours, and to about 0.03 electron. In our tests an imbalance of under 0.2 electron followed the gradient poorly.", "The remaining notes are on the crystal's structure and ground state.", "The crystal's relaxation moved far from the starting structure."]}, "run_times": {"this_property": ["r²SCAN+rVV10 single point with electric field gradients (20 atoms, 120 k-points): 19 s on 16 vCPUs (Intel Xeon).", "r²SCAN+rVV10 single point (20 atoms, 120 k-points): 19 s on 16 vCPUs (Intel Xeon).", "Together these used 10 vCPU-minutes."]}}